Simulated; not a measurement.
{"formula": "C4H10INO", "space_group": "P2_1/c", "property": "electric field gradients and quadrupole couplings", "method": {"name": "r²SCAN+rVV10", "program": "dft", "known_error": "In our tests on 74 crystals, 83 quadrupole couplings of various elements lay typically 10% from the measured ones, and within 25% four times in five, though small ones can be far off."}, "notes": ["The gradients are for atoms at rest. Vzz is the tensor's principal value of largest size. A coupling is the size of eQVzz/h, for the isotope's tabulated quadrupole moment Q (Stone, IAEA, INDC(NDS)-0833, 2021). A site's number counts its element's sites in the structure's order.", "Spin–orbit coupling is left out, which can move the gradients at and beside I. In our tests it moved some heavy elements' by next to nothing, and Bi's in Bi₂Se₃ by over half.", "Our tests had no ²H, and no ¹⁴N in a molecule. Where water or a CH₃, NH₃ or NH₄ group turns, a measured coupling is an average, and can be far smaller.", "The remaining notes are on the crystal's structure and ground state.", "In a crystal of molecules, the gap in r²SCAN+rVV10 was typically 35 to 45% narrower than by G₀W₀ in our tests.", "With spin–orbit coupling a gap in r²SCAN+rVV10 is usually too narrow, so it needn't be nearer the real one than the gap without."], "caution": "Some of these results are doubtful; see the notes after them.", "structure": {"cell": {"a": 6.559, "b": 10.285, "c": 10.058, "beta": 98.92}, "sites": [["C", "4e", 0.1749, 0.0245, 0.1953], ["C", "4e", 0.178, 0.7153, 0.7167], ["C", "4e", 0.2984, 0.0074, 0.0815], ["C", "4e", 0.3019, 0.7188, 0.6021], ["H", "4e", 0.0098, 0.0281, 0.158], ["H", "4e", 0.0131, 0.7226, 0.6791], ["H", "4e", 0.1111, 0.5813, 0.8585], ["H", "4e", 0.2208, 0.1124, 0.2528], ["H", "4e", 0.2236, 0.7072, 0.2894], ["H", "4e", 0.2609, 0.0859, 0.009], ["H", "4e", 0.2657, 0.6916, 0.0458], ["H", "4e", 0.3621, 0.5849, 0.8405], ["H", "4e", 0.4644, 0.0117, 0.1201], ["H", "4e", 0.4682, 0.7174, 0.64], ["O", "4e", 0.2495, 0.6124, 0.5128], ["N", "4e", 0.2118, 0.5884, 0.7891], ["I", "4e", 0.2568, 0.1169, 0.5859]], "relaxed_in": "r²SCAN+rVV10", "starting_structure": "a measured one from the Crystallography Open Database"}, "values": {"sites": {"C1": {"Vzz_1e21_V_per_m2": 3.89, "asymmetry": 0.18}, "C2": {"Vzz_1e21_V_per_m2": 3.86, "asymmetry": 0.15}, "C3": {"Vzz_1e21_V_per_m2": 3.76, "asymmetry": 0.34}, "C4": {"Vzz_1e21_V_per_m2": 3.78, "asymmetry": 0.35}, "H1": {"Vzz_1e21_V_per_m2": 2.66, "asymmetry": 0.05, "isotope": "2H", "quadrupole_coupling_size_MHz": 0.184, "highest_NQR_line_MHz": 0.14}, "H2": {"Vzz_1e21_V_per_m2": 2.65, "asymmetry": 0.07, "isotope": "2H", "quadrupole_coupling_size_MHz": 0.183, "highest_NQR_line_MHz": 0.14}, "H3": {"Vzz_1e21_V_per_m2": 2.73, "asymmetry": 0.04, "isotope": "2H", "quadrupole_coupling_size_MHz": 0.189, "highest_NQR_line_MHz": 0.144}, "H4": {"Vzz_1e21_V_per_m2": 2.68, "asymmetry": 0.04, "isotope": "2H", "quadrupole_coupling_size_MHz": 0.185, "highest_NQR_line_MHz": 0.141}, "H5": {"Vzz_1e21_V_per_m2": 2.62, "asymmetry": 0.07, "isotope": "2H", "quadrupole_coupling_size_MHz": 0.181, "highest_NQR_line_MHz": 0.139}, "H6": {"Vzz_1e21_V_per_m2": 2.69, "asymmetry": 0.06, "isotope": "2H", "quadrupole_coupling_size_MHz": 0.186, "highest_NQR_line_MHz": 0.142}, "H7": {"Vzz_1e21_V_per_m2": 2.75, "asymmetry": 0.08, "isotope": "2H", "quadrupole_coupling_size_MHz": 0.19, "highest_NQR_line_MHz": 0.146}, "H8": {"Vzz_1e21_V_per_m2": 2.59, "asymmetry": 0.03, "isotope": "2H", "quadrupole_coupling_size_MHz": 0.179, "highest_NQR_line_MHz": 0.136}, "H9": {"Vzz_1e21_V_per_m2": 2.56, "asymmetry": 0.07, "isotope": "2H", "quadrupole_coupling_size_MHz": 0.177, "highest_NQR_line_MHz": 0.136}, "H10": {"Vzz_1e21_V_per_m2": 2.56, "asymmetry": 0.08, "isotope": "2H", "quadrupole_coupling_size_MHz": 0.177, "highest_NQR_line_MHz": 0.136}, "O": {"Vzz_1e21_V_per_m2": -19.0, "asymmetry": 0.85, "isotope": "17O", "quadrupole_coupling_size_MHz": 11.7, "highest_NQR_line_MHz": 3.18}, "N": {"Vzz_1e21_V_per_m2": -1.65, "asymmetry": 0.96, "isotope": "14N", "quadrupole_coupling_size_MHz": 0.815, "highest_NQR_line_MHz": 0.808}, "I": {"Vzz_1e21_V_per_m2": 8.13, "asymmetry": 0.6, "Vzz_axis": "along a", "isotope": "127I", "quadrupole_coupling_size_MHz": 135, "highest_NQR_line_MHz": 38.2}}}, "ground_state": {"method": "r²SCAN+rVV10", "program": "dft", "energy_above_hull_meV_per_atom": 148, "magnetic_order": "none"}, "notes_on_the_results": {"notes": ["By Löwdin's projections, I's p orbital along the axis of Vzz holds 1.85 electrons, and the two across it 1.93 each on average. These counts move charge from anions to cations, so they compare only between sites with like neighbours, and to about 0.03 electron. In our tests an imbalance of under 0.2 electron followed the gradient poorly.", "Where the asymmetry is near 1, Vzz's sign and axis say little.", "The remaining notes are on the crystal's structure and ground state.", "Its volume ends 5% smaller than in the measured structure from which it began. The calculation leaves out thermal and zero-point expansion."]}, "run_times": {"this_property": ["r²SCAN+rVV10 single point with electric field gradients (68 atoms, 60 k-points): 20 s on 16 vCPUs (AMD EPYC).", "r²SCAN+rVV10 single point (68 atoms, 60 k-points): 36 s on 16 vCPUs (Intel Xeon).", "Together these used 15 vCPU-minutes."]}}